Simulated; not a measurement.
{"film": "amorphous In₂O₃ (in cells of 150 atoms)", "defect": "an oxygen vacancy", "series": "Oxygen vacancies in amorphous In₂O₃ (in cells of 150 atoms), from site to site", "method": "Plane-wave PAW DFT in our DFT code, at the one k-point (¼, ¼, ¼) and at the film's own fixed lattice. r²SCAN found the structures, with the middle of a smooth cutoff at 330 eV in the searches and then at 540 eV. HSE06, DD-PBE0 and HISS are single points at those structures, at 510 eV. DD-PBE0 has 1/ε∞ = 0.238 of exact exchange, by the film's calculated ε∞, and HISS is a double range-separated hybrid. An even number of electrons was relaxed without spin, and then tested for a lower magnetic state in r²SCAN, but in the hybrids only at saddles with a narrow gap. \"HSE06, relaxed\" is no single point, but has each structure converged again in HSE06. At each charge DFT relaxed starting structures about the site, and for a full shell that stayed there a learned potential proposed more. The lowest form at the site was taken, which needn't be the lowest in the cell. Where hops were searched, it then settled, step by step, into any lower minimum that it reaches with its electrons kept, either over less than 0.2 eV or, if that minimum is no hop away, by a way no higher than its lowest hop. Values are for the settled form unless they say otherwise. A vacancy lies at that O site of the perfect film which is left over when all O are matched to those by the least movement, so it can move while trapped electrons stay on some of the same metals. An ionised one often settles at another site, and its main level then includes that move. Annealing, which wasn't done, would let an ionised one find lower sites and the glass close up further about it, and so raise its levels. Where no other start held two electrons, some moved metals or an O by 1 to 3 Å to make room for them, and how fast such a form arises is unknown. A formation energy has the Fermi level at the conduction edge, counts O from ½O₂ and H from ½H₂ at rest, and has Kumagai and Oba's correction for a charge's images. A level (q/q′) is the Fermi level at which those charges tie. Levels are counted from the same method's conduction edge in the perfect cell, with its atoms at rest, so a negative one is in the gap and a positive one in the band. That edge is at Γ, from a 2×2×2 mesh. Electrons that spread over more than a quarter of the atoms are the band's, and give no value. Atoms' shares and charges, lengths and harmonic wavenumbers are r²SCAN's. A free energy adds the ideal gas and three modes for each atom that comes or goes, and no other change in the film's vibrations or edges. To see whether the glass itself had relaxed, each full shell's form was undone, with any missing O put back in the best of up to 25 holes. A form one hop away wasn't, and may include such a gain. It's the end of one of the lowest few hops, and others may end lower. A metal counts as bonded to O and to H within 2.65 and 2.45 Å for In. A bond to O is broken or made if it passes that by 0.15 Å on both sides. Coordinates are in Å from the O, the vacant site, the H or the middle of two H.", "film's_making": "The film is modelled by 6 cubic and periodic cells of 150 atoms, with no surface and no hydrogen of their own. They're fully oxidised (In at +3), so no cation dopes them, and they have no carriers. A learned potential cooled each from a melt, at 30 K/ps from 1,900 to 700 K, at no pressure. 6 more of this film's cells were dropped for beginning to crystallise. r²SCAN relaxed the cells to zero pressure, though a cube keeps a shear stress, mostly of 1 to 2 GPa, and aged them: it put a vacancy (neutral, and +2) or a proton at each O, or a hydride beside each metal atom, relaxed, undid that and relaxed again, and kept forms that were over 0.04 eV lower with no O–O or metal–metal bond. A wider search can still find lower ones. A sputtered or ALD film isn't made so, and its structure may differ.", "known_errors": "A random sample of defects was repeated, across some tens of amorphous oxides of In or Sn with various other cations. At the same structures, 34 r²SCAN levels differed in VASP by 0.03 eV, and 70 formation energies by 0.05 (root mean squares; 2 and 4% of the gap). From each method's conduction edge, 136 levels lay on average 0.53 eV higher in r²SCAN than in the RPA with G₀W₀'s edge, and 0.38 higher in HSE06 (20 and 14% of G₀W₀'s gap). DD-PBE0's and HISS's differed from the RPA's by 2 and 4% of it (root mean squares), though their gaps are 19 and 23% wider. None of those was a one-electron level, or that of a hydroxyl's own search. The following tests are of the same methods in amorphous In–Ga–Zn oxides, and not in this film. At 34 sites r²SCAN's search was repeated with twice the effort and another seed. Of their 60 forms, 49 kept their energy within 0.05 eV. Seven came out lower, by up to 0.4 eV (about 30% of r²SCAN's gap), and four higher, by up to 0.75. Forms in five compositions were relaxed again in cells eight times as large, in r²SCAN at the lower cutoff and with no new search. Some bare vacancies then gave their electrons to the band, and fell by 0.4 to 1.5 eV (30% of r²SCAN's gap or more), so the small cell can hold forms that a film wouldn't. They were all three neutral ones whose filled level lay within 0.3 eV of the conduction edge, three of 13 from there to 0.7, and seven of nine at +1 within 0.6, but none of 13 deeper forms. With electrons kept at the defect, 39 levels moved by 0.05 eV (root mean square; 4% of that gap), and 81 formation energies by 0.06, but 20 others, in which more than five atoms move over 0.5 Å, by 0.18 (15%). Where the ionised vacancy barely stays at its site, how far it settles depends on the search. ", "lab_check": "Nothing that this method gives for defects in this film has been checked against measurements. Against six measured amorphous oxides with Sn or Mg, HSE06's gaps were on average 31% too narrow, and HISS's and DD-PBE0's 12 and 15% off (root mean squares). What follows is of the same method in oxides of In, Ga and Zn alone. We found no measured thermodynamic level or formation energy of this defect in an amorphous film, so those and their trends with composition are unchecked. In crystalline ZnO, each method makes the vacancy deep, with no stable +1 charge, as is observed. Its filled level's depth there was 32% (1.0 eV) less than its absorption peak's energy in HSE06, which misses our bar of 0.8 eV, and 9 to 11% less in DD-PBE0 and HISS. With no bar set, 53 neutral vacancies' filled levels in amorphous InGaZnO₄ were compared with the mean optical depths of states in two sorts of transistor, which were put down to vacancies only by comparison with DFT. On average HSE06's were 17 and 31% too shallow, DD-PBE0's 36 and 13% too deep, and HISS's within 15%. HSE06's gap of amorphous InGaZnO₄ is 21% under measured ones, and DD-PBE0's and HISS's are 8 to 9% over.", "cell": {"atoms": "In60 O90", "side_Å": 12.49, "film's_density_g/cm³": 7.01}, "site": "cell 1, site 102 (In3), an O that was chosen at random, apart from its cell's others, but its defect then led to a lower form of the cell, in which it needn't be a typical one", "that_O_in_the_perfect_film": {"its_metals_(and_how_many_O_each_has)": "In at 2.05 Å (5 O), In at 2.09 Å (5 O), In at 2.26 Å (5 O)", "Bader_charge_e": -1.25, "electron's_potential_energy_over_the_mean_at_O_eV": 0.1, "atoms_within_3.5_Å_xyz": "O 0.00 0.00 0.00; In -1.97 0.54 0.24; In 1.61 0.51 -1.24; In 1.38 0.00 1.79; O 1.87 -1.63 -1.11; O 0.11 1.45 2.35; O 2.72 1.08 0.52; In 0.12 -2.17 -2.20; O -0.98 -0.53 -2.90; O -0.65 2.79 -1.52; O 1.57 -2.02 2.08; O -3.12 -1.33 -0.51; O -0.85 -3.26 -0.70; O -2.87 1.18 -1.55"}, "cell's_gap_eV": {"r²SCAN": 0.96, "HSE06": 1.89, "DD-PBE0": 2.46, "HISS": 2.84, "HSE06, relaxed": 1.93}, "calculated_static_permittivity_in_the_correction": 16.6, "charges": [{"charge": "+2", "starting_structures": "29, of which 4 went to another place or bonding", "film's_change": {"furthest_move": "O by 1.56 Å", "move_over_0.5_Å": "6 O", "bonds_broken": "8 In–O", "bonds_made": "6 In–O"}, "atoms_within_3.5_Å_xyz": "O -0.47 -0.08 -1.54; O -0.25 0.67 1.53; In -1.89 0.40 0.14; In 1.43 0.81 -1.36; In 1.64 -0.21 1.58; O 1.80 -1.28 -0.59; In 0.26 -2.05 -1.93; O 2.63 1.22 0.43; O -0.51 2.76 -1.53; O -0.94 -3.14 -0.48; O 1.44 -2.12 2.21; O -2.87 1.17 -1.61; O -3.20 -1.27 -0.60", "formation_energy_eV": {"r²SCAN": 1.36, "HSE06": 1.34, "DD-PBE0": 1.87, "HISS": 2.4, "HSE06, relaxed": 1.41}, "of_which_the_images'_correction_in_r²SCAN_eV": 0.23, "a_lower_form_one_hop_away": {"hop": "the vacancy moves", "barrier_in_r²SCAN_eV": 0.31, "formation_energy_eV": {"r²SCAN": 0.78, "HSE06": 0.55, "DD-PBE0": 1.09, "HISS": 1.37, "HSE06, relaxed": 0.64}}}, {"charge": "+1", "starting_structures": "2, of which 2 gave electrons to the conduction band", "no_form": "r²SCAN found none here, and the hybrids weren't tried."}, {"charge": "0", "starting_structures": "34, of which 15 gave electrons to the conduction band", "trapped_electrons": {"of_the_highest_filled_level": "In with 4 O has 18% (and gains 0.52 e), In with 4 O has 13% (and gains 0.39 e)", "closest_of_those_metals": "In–In at 3.56 Å, against 3.87 in the perfect film"}, "film's_change": {"furthest_move": "O by 0.38 Å"}, "atoms_within_3.5_Å_xyz": "In -1.81 0.60 0.26; In 1.41 0.65 -1.26; O 1.64 -1.47 -0.86; In 1.58 0.03 1.88; O 0.05 1.34 2.13; O 2.68 1.14 0.47; O -0.96 -0.52 -2.90; In 0.11 -2.18 -2.21; O -0.59 2.77 -1.53; O 1.56 -1.99 2.11; O -0.86 -3.24 -0.71; O -3.13 -1.33 -0.51; O -2.83 1.20 -1.54", "trapped_electrons'_Kohn–Sham_level_eV": {"r²SCAN": -0.05, "HSE06": -0.4, "DD-PBE0": -0.95, "HISS": -0.74, "HSE06, relaxed": -0.74}, "formation_energy_eV": {"r²SCAN": 3.06, "HSE06": 2.95, "DD-PBE0": 2.95, "HISS": 3.61, "HSE06, relaxed": 2.92}}], "level_(+2/0)_from_the_conduction_edge_eV": {"r²SCAN": 0.85, "HSE06": 0.8, "DD-PBE0": 0.54, "HISS": 0.61, "HSE06, relaxed": 0.76}, "that_level_with_the_lower_forms_one_hop_away_eV": {"r²SCAN": 1.14, "HSE06": 1.2, "DD-PBE0": 0.93, "HISS": 1.12, "HSE06, relaxed": 1.14}, "stable_charge_at_the_conduction_edge,_before_any_hop": {"r²SCAN": "+2", "HSE06": "+2", "DD-PBE0": "+2", "HISS": "+2", "HSE06, relaxed": "+2"}, "those_methods_agree_on_it": true, "notes": ["Adding this defect and undoing it lowered the cell by 0.59 eV in r²SCAN, so the search began again from the lower cell, in which the chosen O may have moved, and all values are counted from that.", "At charge +2, the film doesn't go back once the defect is undone, but in r²SCAN stays 0.05 eV over where it began.", "At charge 0, in r²SCAN, the highest filled level lies over the conduction edge or within 0.3 eV of it, so in a larger cell the band may take its electrons.", "At charge 0, r²SCAN's search found a way under 0.2 eV high on which it gives electrons to the conduction band."], "note_on_the_runs": "A run of rough relaxations has up to four, with the time of all and the steps of the longest.", "run_times": ["rough r²SCAN relaxations of a search, in our DFT code, 75 runs (149 to 150 atoms): 38 to 1,713 s each on 4 vCPUs (AMD EPYC, Intel Xeon).", "relaxations with a learned potential, and not DFT, 3 runs (149 atoms): 4 to 5 s each on one shared H100.", "r²SCAN relaxation and single point, in our DFT code, 5 runs (149 to 150 atoms): 131 to 321 s each on 8 vCPUs (AMD EPYC, Intel Xeon).", "single points in HSE06, DD-PBE0, HISS, with the search for lower states, in our DFT code, 3 runs (149 to 150 atoms): 32 to 44 s each on one H100.", "HSE06 relaxation and single point, in our DFT code, 3 runs (149 to 150 atoms): 21 to 27 s each on one H100.", "the molecule O₂ in each method, in our DFT code (2 atoms): 202 s on 8 vCPUs (AMD EPYC).", "r²SCAN force constants by finite differences, in our DFT code (150 atoms): 506 s on 8 vCPUs (Intel Xeon).", "single points in r²SCAN, HSE06, DD-PBE0, HISS, with the search for lower states, in our DFT code (150 atoms): 105 s on one H100.", "single points in HSE06, with the search for lower states, in our DFT code (150 atoms): 37 s on one H100."]}